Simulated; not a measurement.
{"formula": "ScPdP", "space_group": "P2_1/m", "property": "plasma frequency and Fermi velocity", "method": {"name": "r²SCAN", "program": "The DFT code and BoltzTraP2 26.3.1", "known_error": "In our tests on 28 metals, its plasma frequencies missed the measured ones by 13% in the median and were mostly too high, most of all in the magnets Fe and FeSn, at 1.7 and 2.6 times the measured."}, "notes": ["BoltzTraP2 interpolated the bands from 1426 irreducible k-points. The sums over the Fermi surface are at 300 K, without spin–orbit coupling. The plasma frequency is Drude's, unscreened. All electrons are taken to have one mean free path λ, which isn't calculated. Correlations that make electrons heavier are left out."], "caution": "Some of these results are doubtful; see the notes after them.", "structure": {"cell": {"a": 6.573, "b": 3.827, "c": 11.286, "beta": 90.33}, "sites": [["Sc", "2e", 0.0364, 0.25, 0.1207], ["Sc", "2e", 0.1615, 0.25, 0.4201], ["Sc", "2e", 0.5393, 0.25, 0.21], ["Pd", "2e", 0.1208, 0.25, 0.7084], ["Pd", "2e", 0.5036, 0.25, 0.5926], ["Pd", "2e", 0.6448, 0.25, 0.9574], ["P", "2e", 0.2444, 0.25, 0.9157], ["P", "2e", 0.7568, 0.25, 0.4175], ["P", "2e", 0.756, 0.25, 0.7505]], "relaxed_in": "r²SCAN", "starting_structure": "a calculated one from the Alexandria database"}, "values": {"plasma_frequency_eV": 1.18, "rms_fermi_velocity_1e5_m_per_s": 2.38, "resistivity_times_mean_free_path_1e-16_ohm_m2": 93.7, "lowest_plasma_frequency_eV": 0.87, "highest_plasma_frequency_eV": 1.36, "resistivity_times_mean_free_path_along_best_axis_1e-16_ohm_m2": 66.5, "resistivity_times_mean_free_path_along_worst_axis_1e-16_ohm_m2": 182}, "ground_state": {"method": "r²SCAN", "program": "dft", "energy_above_hull_meV_per_atom": 8, "magnetic_order": "none"}, "notes_on_the_results": {"notes": ["The plasma frequency is 1.36 eV along b, 1.25 at 8° from [10−1] and 0.87 at 21° from [101], with a root mean square of 1.18. On their own k-mesh, these sums have 0.15 states per eV and atom at the Fermi level.", "The resistivity times λ is 66.5 × 10⁻¹⁶ Ω m² along b, 87.2 at 14° from [10−1] and 182 at 15° from [101], with a harmonic mean of 93.7.", "In this method it has few carriers, whose number rests on a slight overlap of the bands, so these figures are only rough.", "The remaining notes are on the crystal's structure and ground state.", "The crystal lies 8 meV per atom above another structure of this formula, one built by analogy with a form of ScPtP, in space group Pnma."]}, "run_times": {"this_property": ["r²SCAN single point with band energies, 8 runs (18 atoms, 150 k-points): from 18 s (bands at 189 k-points) to 67 s (bands at 713 k-points) on 16 vCPUs (Intel Xeon), summing to 6.1 min.", "BoltzTraP2, band interpolation and Boltzmann transport, 4 runs (18 atoms, 6 bands): from 2 s (77 irreducible k-points) to 9 s (1,426 irreducible k-points) on 4 vCPUs (AMD EPYC), summing to 16 s.", "Together these used 99 vCPU-minutes."]}}